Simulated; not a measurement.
{"formula": "CoSbO4", "space_group": "Cmmm", "property": "band gap under pressure", "method": {"name": "r²SCAN+U (U = 2.3 eV on Co), from cells of slightly less and more volume with the shape and atoms relaxed, at 0 K", "program": "dft", "known_error": "In our tests of r²SCAN on nine mostly stiff crystals without moments, the gap's dE/d ln V was on average 1.0 eV from the measured one and its dE/dP 7 meV per GPa, though a soft crystal's error per GPa can be many times that."}, "notes": ["The slopes leave out spin–orbit coupling, which can change them.", "The remaining notes are on the crystal's structure and ground state.", "In a compound of low-spin Fe, Co or Ni without moments, the gap in r²SCAN+U can be too wide as well as too narrow."], "caution": "The crystal's structure or ground state is in some doubt; see the notes after the results.", "structure": {"cell": {"a": 6.268, "b": 6.355, "c": 3.055}, "sites": [["Co", "2a", 0, 0, 0], ["Sb", "2c", 0.5, 0, 0.5], ["O", "4h", 0.1881, 0, 0.5], ["O", "4i", 0, 0.2995, 0]], "relaxed_in": "r²SCAN+U (U = 2.3 eV on Co)", "starting_structure": "a calculated one from the Open Quantum Materials Database"}, "values": {"gap_slope_with_pressure_meV_per_GPa": 17.9, "gap_slope_with_log_volume_eV": -4.24, "least_direct_gap_slope_with_log_volume_eV": -4.24, "hydrostatic_bulk_modulus_GPa": 237}, "ground_state": {"method": "r²SCAN+U", "program": "dft", "energy_above_hull_meV_per_atom": 66, "band_gap_eV": 1.03, "band_gap_with_spin_orbit_eV": 1.04, "magnetic_order": "none"}, "notes_on_the_results": {"notes": ["With 2% less and more volume (steps of 0.02 in ln V), and the shape and atoms relaxed, the pressure changes by +4.96 and −4.50 GPa, which is a bulk modulus of 237 GPa. Each 1% of volume changes a by 0.35%, b by 0.42% and c by 0.23%.", "The r²SCAN+U gap changes by +86 meV when squeezed and by −84 meV when stretched, so dE/d ln V is −4.24 eV and dE/dP is 17.9 meV per GPa.", "The gap stays direct, so the least direct gap has nearly the same slope.", "The remaining notes are on the crystal's structure and ground state.", "Another structure of this formula, one built by analogy with a form of RhSbO₄, in space group I4_1md, lies 36 meV per atom below the crystal."]}, "run_times": {"this_property": ["r²SCAN+U relaxation in a fixed cell, 6 runs (6 atoms, 600 k-points): from 9 s (1 step) to 17 s (3 steps) on 4 vCPUs (AMD EPYC), summing to 74 s.", "r²SCAN+U single point with band energies, 3 runs (6 atoms, 600 k-points, bands at 85 k-points): 9 to 10 s each on 4 vCPUs (AMD EPYC), summing to 29 s.", "Together these used 6.9 vCPU-minutes."]}}